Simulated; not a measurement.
{"formula": "MoSe2", "space_group": "P6_3/mmc", "property": "the elastic constants, and the bulk, shear and Young's moduli, in a hybrid", "method": {"name": "small strains in a hybrid, starting from the crystal as relaxed in r²SCAN0", "program": "dft", "run_in": "r²SCAN0", "as_run": ["The DFT code strained the relaxed crystal in r²SCAN0. Its stresses are corrected for a coarse k-mesh by runs of r²SCAN."], "by_quantity": ["bulk modulus: r²SCAN0, Hill's mean"], "in_general": "The crystal is strained slightly along each independent direction, in the hybrid that relaxed it and its own magnetic order. Each cell's atoms are relaxed on a coarse k-mesh, and r²SCAN's change of stress on a fine one corrects for that, except in a magnetic or correlated insulator, or where a strain nearly closes r²SCAN's gap. The moduli are Hill's means at 0 K. The DFT code relaxes the crystal and each strained cell's atoms, and gives the stresses. Our own scripts combine them and fit the constants."}, "notes": ["The DFT code strained the relaxed crystal in r²SCAN0. Its stresses are corrected for a coarse k-mesh by runs of r²SCAN."], "caution": "Some of these results are doubtful; see the notes after them.", "values": {"bulk_modulus_in_GPa": 37, "shear_modulus_in_GPa": 27, "Young's_modulus_in_GPa": 66}, "structure": {"cell": {"a": 3.283, "c": 13.677}, "sites": [["Mo", "2c", "1/3", "2/3", 0.25], ["Se", "4f", "1/3", "2/3", 0.6299]], "relaxed_in": "r²SCAN0", "starting_structure": "a calculated one from the Materials Project"}, "notes_on_the_results": {"notes": ["Elastic constants in GPa (atoms relaxed under strains of about 1%, x along a and y in the plane of a and b): C₁₁ = 193, C₁₂ = 47.5, C₁₃ = 4.6, C₃₃ = 18.3, C₄₄ = 7.8.", "A polycrystal, by Hill's mean: bulk modulus 37.1 GPa, shear modulus 27.3 GPa, Young's modulus 65.8 GPa, Poisson's ratio 0.20. The crystal is so anisotropic that the mean is only a rough guide, since Reuss's and Voigt's bounds put the bulk modulus between 16.8 and 57.4 GPa and the shear modulus between 13.8 and 40.8 GPa.", "Held at the hybrid's lattice and not its own, and with its atoms relaxed, r²SCAN gives a bulk modulus of 38.6 GPa and a shear modulus of 26.0 GPa."]}, "run_times": {"this_calculation": ["r²SCAN relaxation in a fixed cell for the elastic constants, 3 runs (6 atoms, 243 k-points): from 16 s (3 steps) to 20 s (5 steps) on 4 vCPUs (AMD EPYC), summing to 55 s.", "r²SCAN relaxation in a fixed cell for the elastic constants, 2 runs (6 atoms, 243 k-points): 11 s (3 steps) and 23 s (4 steps) on 16 vCPUs.", "r²SCAN0 relaxation in a fixed cell for the elastic constants, 4 runs (6 atoms, 72 k-points): from 46 s (1 step) to 2.8 min (3 steps) on 16 vCPUs (AMD EPYC), summing to 7.6 min.", "r²SCAN single point for the elastic constants, 8 runs (6 atoms): from 4 s (72 k-points) to 12 s (243 k-points) on 4 vCPUs, summing to 55 s.", "Together these used 2.3 vCPU-hours."]}}